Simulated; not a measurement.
{"formula": "Cu2(OH)3Cl", "space_group": "P2_1/m", "property": "band gap and magnetic moments under pressure", "method": {"name": "r²SCAN+rVV10, from cells of slightly less and more volume with the shape and atoms relaxed, at 0 K", "program": "dft", "known_error": "In our tests of r²SCAN on nine mostly stiff crystals without moments, the gap's dE/d ln V was on average 1.0 eV from the measured one and its dE/dP 7 meV per GPa, though a soft crystal's error per GPa can be many times that, and those tests say nothing of a magnet's slopes."}, "notes": ["Its molecules, chains or layers are only weakly bound to one another, so the modulus, and any slope per GPa, is rough.", "The remaining notes are on the crystal's structure and ground state.", "Without a U, the gap in r²SCAN+rVV10 of a compound with moments on an open d shell can be several times too narrow.", "r²SCAN+rVV10 can choose the wrong magnetic order, or give one to a crystal that really has none."], "caution": "Some of these results are doubtful; see the notes after them.", "values": {"gap_slope_with_pressure_meV_per_GPa": 24.7, "gap_slope_with_log_volume_eV": -1.16, "least_direct_gap_slope_with_log_volume_eV": -0.26, "log_moment_slope_with_log_volume": -0.04, "hydrostatic_bulk_modulus_GPa": 47.2}, "structure": {"cell": {"a": 5.674, "b": 6.053, "c": 5.606, "beta": 93.36}, "sites": [["Cu", "2a", 0, 0, 0], ["Cu", "2e", 0.0134, 0.25, 0.4974], ["O", "2e", 0.8264, 0.25, 0.8759], ["O", "4f", 0.1428, 0.5056, 0.6843], ["H", "2e", 0.6671, 0.25, 0.9309], ["H", "4f", 0.3132, 0.5314, 0.6999], ["Cl", "2e", 0.3765, 0.25, 0.2103]], "relaxed_in": "r²SCAN+rVV10", "starting_structure": "a calculated one from the Materials Project"}, "ground_state": {"method": "r²SCAN+rVV10", "program": "dft", "energy_above_hull_meV_per_atom": 6, "band_gap_eV": 1.05, "magnetic_order": "antiferromagnetic"}, "notes_on_the_results": {"notes": ["With 2% less and more volume (steps of 0.02 in ln V), and the shape and atoms relaxed, in the same magnetic order, the pressure changes by +0.99 and −0.90 GPa, which is a bulk modulus of 47.2 GPa. Each 1% of volume changes a by 0.51%, b by 0.16% and c by 0.33%, and the angles too.", "The r²SCAN+rVV10 gap changes by +24 meV when squeezed and by −23 meV when stretched, so dE/d ln V is −1.16 eV and dE/dP is 24.7 meV per GPa.", "The least direct gap changes by +4 meV when squeezed and by −6 meV when stretched, so its dE/d ln V is −0.26 eV and its dE/dP is 5.6 meV per GPa.", "The integral of the spin density's size, which is 0.21 μB per atom, changes by +0.07% when squeezed and by −0.08% when stretched, so d ln m/d ln V is −0.04.", "A slope of under 1 eV in the volume is within the method's error, so even its sign is unsure.", "The remaining notes are on the crystal's structure and ground state.", "The crystal lies 6 meV per atom above another structure of this formula, one from the Materials Project in space group P2_1/c."]}, "run_times": {"this_property": ["r²SCAN+rVV10 relaxation in a fixed cell, 7 runs (36 atoms, 120 k-points, spin-polarised): from 17 s (1 step) to 59 s (5 steps) on 16 vCPUs (AMD EPYC), summing to 4.4 min.", "r²SCAN+rVV10 single point with band energies, 3 runs (36 atoms, 120 k-points, bands at 36 k-points, spin-polarised): 19 to 31 s each on 16 vCPUs (AMD EPYC), summing to 74 s.", "Together these used 90 vCPU-minutes."]}}